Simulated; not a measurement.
{"formula": "Na2TlIrCl8", "space_group": "P2/m", "property": "electric field gradients and quadrupole couplings", "method": {"name": "r²SCAN+rVV10", "program": "dft", "known_error": "These runs use's own PAW data, which differ from the ground state's."}, "notes": ["The gradients are for atoms at rest. Vzz is the tensor's principal value of largest size. A coupling is the size of eQVzz/h, for the isotope's tabulated quadrupole moment Q (Stone, IAEA, INDC(NDS)-0833, 2021). A site's number counts its element's sites in the structure's order.", "Spin–orbit coupling is left out, which can move the gradients at and beside Tl and Ir. In our tests it moved some heavy elements' by next to nothing, and Bi's in Bi₂Se₃ by over half.", "We haven't compared a gradient at Tl with measurement, so the known error doesn't cover it."], "caution": "Some of these results are doubtful; see the notes after them.", "values": {"sites": {"Na": {"Vzz_1e21_V_per_m2": 0.98, "asymmetry": 0.59, "isotope": "23Na", "quadrupole_coupling_size_MHz": 2.47, "highest_NQR_line_MHz": 1.31}, "Tl": {"Vzz_1e21_V_per_m2": 26.9, "asymmetry": 0.83}, "Ir": {"Vzz_1e21_V_per_m2": -17.9, "asymmetry": 0.08, "Vzz_axis": "towards a neighbouring Cl", "isotope": "191Ir", "quadrupole_coupling_size_MHz": 352, "highest_NQR_line_MHz": 176}, "Cl1": {"Vzz_1e21_V_per_m2": 17.3, "asymmetry": 0.04, "isotope": "35Cl", "quadrupole_coupling_size_MHz": 34.1, "highest_NQR_line_MHz": 17.1}, "Cl2": {"Vzz_1e21_V_per_m2": 22.3, "asymmetry": 0.1, "isotope": "35Cl", "quadrupole_coupling_size_MHz": 44.0, "highest_NQR_line_MHz": 22.1}, "Cl3": {"Vzz_1e21_V_per_m2": -18.8, "asymmetry": 0.84, "isotope": "35Cl", "quadrupole_coupling_size_MHz": 37.1, "highest_NQR_line_MHz": 20.6}}}, "structure": {"cell": {"a": 5.949, "b": 7.748, "c": 6.281, "beta": 92.81}, "sites": [["Na", "2i", 0, 0.2639, 0], ["Tl", "1g", 0.5, 0, 0.5], ["Ir", "1h", 0.5, 0.5, 0.5], ["Cl", "2m", 0.2427, 0, 0.165], ["Cl", "2n", 0.273, 0.5, 0.1828], ["Cl", "4o", 0.2775, 0.2812, 0.6376]], "relaxed_in": "r²SCAN+rVV10", "starting_structure": "a calculated one from the Alexandria database"}, "ground_state": {"method": "r²SCAN+rVV10", "program": "dft", "energy_above_hull_meV_per_atom": 58, "magnetic_order": "none"}, "notes_on_the_results": {"notes": ["By Löwdin's projections in the DFT code, Ir's d orbitals hold 7.59 electrons, and dxy + dx²−y² − (dxz + dyz)/2 − dz² is −0.15, with z along the axis of Vzz. These counts move charge from anions to cations, so they compare only between sites with like neighbours, and to about 0.03 electron. A positive imbalance makes Vzz more positive, but uneven p orbitals, which aren't counted, often outweigh it.", "The gradient at Ir is less sure than the known error says.", "Where the asymmetry is near 1, Vzz's sign and axis say little.", "The remaining notes are on the crystal's structure and ground state.", "In our tests on compounds of Rh, Ir, Pd, Pt or Au with oxygen or a halogen, so narrow a gap in r²SCAN+rVV10 was typically 45 to 65% narrower than HSE06's, which may itself be too wide."]}, "run_times": {"this_property": ["r²SCAN+rVV10 single point with electric field gradients (12 atoms, 144 k-points): 69 s on 4 vCPUs (Intel Xeon).", "r²SCAN+rVV10 single point (12 atoms, 144 k-points): 19 s on 16 vCPUs (Intel Xeon).", "Together these used 9.7 vCPU-minutes."]}}